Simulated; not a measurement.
{"formula": "MgSnO3", "space_group": "R-3", "property": "point defect", "of": {"defect": "Gd on Mg's site"}, "method": {"name": "r²SCAN supercell at one k-point, searched from several starting structures in PBEsol, relaxed in VASP, given its energies by single points in our DFT code, corrected for its size, and set against HSE06's band edges, with the 4f electrons of Gd held in the core, as many as Gd³⁺ has, but only in VASP", "program": "VASP 6.6.1 for the supercells' structures, with our DFT code for their energies, our DFT code for the band edges and the permittivity, and pydefect 0.10.1 for the correction", "known_error": "This sort of defect wasn't checked systematically, but donors' levels deeper than 0.1 eV were 0.4 eV from measured ones on average, and anion vacancies' 0.6 eV; any level at which the 4f shell of Gd gains or loses an electron is missing, and so is any charge that needs one; formation energies were 0.5 eV off for Schottky and Frenkel pairs, nearly all in halides, and a like calculation of neutral oxygen vacancies was 0.8 eV off. All those tests but the oxygen vacancies' had VASP's energies for the supercells, and not our DFT code's. The cells weren't relaxed again in our DFT code, which would usually change the energies only slightly."}, "notes": ["Charges from +1 to −1 were calculated, in a supercell of 80 atoms whose images lie 10.5 Å apart. There, at one mean-value k-point, away from Γ, VASP relaxed ten defect structures with PBEsol, and then, with r²SCAN, the best at each charge that the defect held. A relaxation stops, often at its first step in the second functional, once it is predicted to gain under 4 meV more in the first or 8 meV in the second, and that gain is counted. One that runs out of steps may have up to 50 meV left. The size correction (after Kumagai and Oba) uses a static permittivity of 9.7 to 10.4 by axis.", "The remaining notes are on the crystal's structure and ground state.", "The gap in r²SCAN is typically 20 to 30% too narrow, by our tests."], "caution": "Some of these results are doubtful; see the notes after them.", "values": {"host_band_gap_eV": 4.51, "stable_charges": [1, 0], "further_charges_may_be_stable": true, "transition_levels": [{"charges": "+1/0", "above_valence_band_eV": 4.47, "below_conduction_band_eV": 0.04, "kind": "shallow donor"}], "formation_energy_with_fermi_level_at_valence_band_top_eV": {"+1": -2.16, "0": 2.31}, "formation_energy_with_fermi_level_in_mid_gap_eV": 0.09, "growth_for_these_energies": {"favours_the_defect": "most", "chemical_potentials_from_elements_at_0_K_eV": {"Gd": -5.6, "Mg": -3.18}, "in_equilibrium_with": ["the phases into which the crystal would decompose, in its place", "elemental Sn", "solid SnO₂ from the Materials Project", "solid Mg₂SnO₄ from Alexandria", "solid Gd₂Sn₂O₇ from the Materials Project"]}}, "structure": {"cell": {"a": 5.265, "c": 14.102}, "sites": [["Mg", "6c", 0, 0, 0.1435], ["Sn", "6c", 0, 0, 0.3523], ["O", "18f", 0.0056, 0.3031, 0.2512]], "relaxed_in": "r²SCAN", "starting_structure": "a calculated one from the Materials Project"}, "ground_state": {"method": "r²SCAN", "program": "our DFT code", "energy_above_hull_meV_per_atom": 9, "magnetic_order": "none"}, "notes_on_the_results": {"notes": ["Aligned by the mean electrostatic potential, HSE06's valence-band top lies 0.79 eV below r²SCAN's, and its conduction-band bottom 0.18 eV above r²SCAN's, whose gap is 3.54 eV with the supercell's settings. These values leave out spin–orbit coupling, which hardly changes the ground state's gap. Unless it is said below, a deep level stays put while those edges move, so its depth changes by that edge's shift.", "The formation energies and levels are from single points in our DFT code with r²SCAN, at the same k-point, on the structures that VASP relaxed: the perfect cell's and the defect's at a charge of +1. The elements' energies are our DFT code's too, as the chemical potentials are. The structures, the spins, the orbitals that decide which states count and the band masses are VASP's. So are r²SCAN's own gap and band edges above. In our DFT code, Gd's seven 4f electrons are in the valence, with their spins parallel to any others.", "The level (+1/0) is shallow: no deeper state of its electron was found by a search that began in PBEsol, and a hydrogen-like model with a calculated band mass of 0.32 free-electron masses binds it by roughly 0.044 eV.", "At a charge of +1, it has 6 O at 2.18 to 2.34 Å, where Mg had 6 O at 2.06 to 2.19 Å.", "These energies put the crystal 9 meV per atom above its competing phases of other formulas, which is within the functional's error, so it is taken as level with them, which narrows the chemical potentials' range or fixes them.", "In VASP the 4f electrons of Gd are held in the core, so any band edge, level or trapping that they would bring is left out. At a charge of −1 the extra electrons spread widely from each of the search's usual starting structures that settled in PBEsol, whose conduction band lies too low. So four distorted starting structures were relaxed again at a k-point where that band lies 0.68 eV higher. None gave a settled structure with those electrons localised in the gap. A DX centre isn't ruled out.", "O₂ is taken as no richer than at 1000 K and 1 bar, and all else is at 0 K. With the Fermi level less than 2.16 eV above the valence-band top its energy is below zero, so it would form until it had pushed the Fermi level back.", "Only the nearest neighbours are listed, so longer bonds may be left out. HSE06 often makes so wide a gap too narrow, by a few tenths of an eV or, in the widest, by over 2 eV, so levels may lie further from one edge or both than is given, and one just inside the true gap may be missed. The edges' error also passes into the formation energies of charged states, and of those with a shallow or localised carrier."]}, "run_times": {"this_property": ["Our DFT code, r²SCAN single point, 3 runs: from 7 s (10 atoms, 98 k-points) to 60 s (80 atoms, 1 k-point, spin-polarised, charged cell) on 4 vCPUs (Intel Xeon), summing to 1.9 min.", "Our DFT code, HSE06 single point with band energies (10 atoms, 4×4×4 k-mesh, bands at 2 k-points): 11 s on 16 vCPUs (AMD EPYC).", "Our DFT code, r²SCAN single point with band energies (10 atoms, 196 k-points, bands at 4 k-points): 7 s on 4 vCPUs (Intel Xeon Platinum 8488C).", "Our DFT code, r²SCAN DFPT Γ-point phonons, permittivity and Born charges with their ground state (10 atoms, 98 k-points, further k-points of its own for the field's response): 9 s on 16 vCPUs (AMD EPYC).", "pydefect, finite-size charge corrections, 15 runs: 2 to 3 s each on 4 vCPUs (AMD EPYC), summing to 38 s.", "Its runs, timed or not, include those on the perfect crystal, and any on an element, but not those behind its hull of competing phases."]}}